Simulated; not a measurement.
{"material": "amorphous Si₇₄H₂₆ at 1.986 g/cm³", "nominal_atomic_percent": {"H": 26.0, "Si": 74.0}, "how_its_cells_were_made": "Learned potentials (NEPs) cooled 6 melts of about 123 atoms (starting temperature 2000 to 2300 K) at 4.5 to 280 K/ps, at the stated density. Of several coolings of each, the amorphous one of lowest energy was annealed by the learned potential PET-MAD. The amorphous ones were 6 from NEP89. VASP, in r²SCAN+rVV10 without spin, then relaxed each glass's atoms at 0 K. Springs hindered gas molecules from forming while it was hot. The density is an input. So fast a quench leaves far more dangling bonds than a real film has, and the composition may really crystallise or unmix.", "cells": 6, "density": {"method": "It's an input.", "g_per_cm3": 1.99}, "pressure": {"method": "The static pressure at that density, in r²SCAN+rVV10 by our DFT code.", "known_error": "It was within 1.5 GPa of VASP's in 19 films. It depends on the quench, and isn't a prediction of a deposited film's stress.", "gpa": 0.7}, "thermal_conductivity": {"method": "Calculated by the harmonic theory of Allen and Feldman, in r²SCAN+rVV10 without spin, by our plane-wave PAW DFT code. That relaxed each cell's atoms again at its volume, to 0.003 eV/Å, and found its force constants by perturbation theory, at 500 eV and the k-point (¼, ¼, ¼). They were interpolated to 4×4×4 wavevectors, with the long-ranged forces of the Born charges. Those forces are left out in cells 2, 3, 4, 5 and 6, where the filled and empty levels at that k-point, which may be a defect's, lie within 0.5 eV, and the levels there are smeared by 0.05 eV. A mode's diffusivity sums its couplings to the others by the heat flux, and we gave that sum's delta function a Gaussian's standard deviation of 1.1 meV, which is four spacings of the lower half of the modes. The modes have Bose–Einstein statistics, and the structure is frozen at every temperature. Anharmonicity, the long free paths of sound waves, any electrons' heat and a film's interfaces are left out.", "known_error": "It failed its check, and can read far too low. For 17 films of silicon nitride, silicon and carbon at room temperature, it gave a median 0.7 of the measured value, and 0.4 to 1.0 for eight in ten. It told them apart no better than one constant does. Hydrogenated silicon came out at a third of the measured value, and a bulk diamond-like carbon at under a tenth. Three carbon films read 0.8 to 1.5 at room temperature, and 0.4 to 0.9 at 100 K.", "numerical_tests": "In tests on ten networks' cells, more k-points moved the value at 300 K by 1% or less, and the Born charges' forces by up to 3%. Twice the atoms raised silicon's by 11%. VASP's force constants, with our own sum, agreed within about 1% in one cell.", "cautions": ["Some of these results are doubtful; see the notes after them."], "at_300_k_w_per_m_k": 0.541, "its_standard_error_over_the_cells": 0.01, "by_cell_at_300_k_w_per_m_k": {"1": 0.59, "2": 0.541, "3": 0.519, "4": 0.537, "5": 0.523, "6": 0.535}, "thermal_diffusivity_at_300_k_mm2_per_s": 0.332, "by_temperature_w_per_m_k": {"100 K": 0.335, "150 K": 0.429, "200 K": 0.485, "250 K": 0.519, "300 K": 0.541, "400 K": 0.565, "500 K": 0.578, "600 K": 0.585}, "notes_on_the_results": {"cautions": ["In cells 1, 2 and 5, halving or doubling the Gaussian changes the value at 100 K by 11 to 12%."]}}, "minimum_thermal_conductivity": {"method": "Cahill and Pohl's formula, for comparison, with the speeds of sound from Voigt's averages of VASP's r²SCAN+rVV10 elastic constants. For those a learned potential proposed how the ions follow a strain.", "known_error": "For 17 films, the value at 300 K was a median 0.75 of the measured one, and 0.55 to 1.5 for eight in ten. It told them apart no better than one constant does.", "longitudinal_and_transverse_speeds_km_per_s": [6.65, 3.86], "at_300_k_w_per_m_k": 1.0, "at_high_temperature_w_per_m_k": 1.2}, "thermodynamics": {"method": "Our harmonic sums over the same r²SCAN+rVV10 modes of our DFT code, at constant volume.", "known_error": "They weren't checked against measurements. They leave out anharmonicity, expansion, the glass transition and the configurational entropy.", "heat_capacity_j_per_g_k": {"100 K": 0.318, "150 K": 0.495, "200 K": 0.638, "250 K": 0.744, "300 K": 0.82, "400 K": 0.918, "500 K": 0.977, "600 K": 1.02}, "vibrational_entropy_at_300_k_j_per_k_and_mole_of_atoms": 17.2, "zero_point_energy_mev_per_atom": 97.1}, "vibrations": {"method": "Our sums over the same harmonic r²SCAN+rVV10 modes and Allen–Feldman diffusivities of our DFT code, with the cells pooled. A participation ratio is 1 where all atoms share a mode's energy equally.", "known_error": "They weren't checked against measurements. In four cells of various glasses, VASP's wavenumbers agreed within about 5 cm⁻¹ (root mean square). So small a cell describes the lowest band poorly, and overstates a localised mode's participation ratio.", "columns": ["per cent of the modes", "their mean diffusivity in mm²/s", "per cent of the conductivity at 300 K", "their mean participation ratio at Γ", "per cent of the infrared intensity at Γ, by the Born charges of cell 1"], "by_wavenumber_per_cm": {"0 to 100": [5.0, 1.043, 22.7, 0.38, 0.1], "100 to 200": [21.9, 0.478, 43.8, 0.43, 1.6], "200 to 300": [9.0, 0.37, 12.8, 0.32, 1.2], "300 to 400": [12.4, 0.27, 11.6, 0.36, 1.6], "400 to 500": [21.0, 0.115, 7.3, 0.3, 3.3], "500 to 600": [10.2, 0.04, 1.0, 0.1, 13.1], "600 to 700": [8.0, 0.041, 0.7, 0.06, 35.7], "700 to 800": [2.2, 0.014, 0.1, 0.03, 8.2], "800 to 900": [1.0, 0.001, 0.0, 0.02, 6.1], "900 to 1000": [0.6, 0.005, 0.0, 0.03, 2.2], "1800 to 1900": [0.1, 0.0, 0.0, 0.01, 0.0], "2000 to 2100": [0.5, 0.0, 0.0, 0.01, 0.9], "2100 to 2200": [6.7, 0.004, 0.0, 0.02, 23.3], "2200 to 2300": [1.3, 0.002, 0.0, 0.01, 2.8]}}, "run_times": ["r²SCAN+rVV10 relaxation, perturbation theory with a field and Allen–Feldman sums in our DFT code (123 atoms): 2,164 s on 16 vCPUs (AMD EPYC).", "r²SCAN+rVV10 relaxation, perturbation theory and Allen–Feldman sums in our DFT code, 5 runs (123 atoms): 1,727 to 2,104 s each on 16 vCPUs (AMD EPYC)."]}